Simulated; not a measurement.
{"formula": "SrCa8As6", "space_group": "R-3", "property": "point defect", "of": {"defect": "Ca on Sr's site"}, "method": {"name": "r²SCAN+rVV10 supercell at one k-point, searched from several starting structures in PBEsol, corrected for its size, and set against HSE06's band edges", "program": "VASP 6.6.1, with our DFT code for the band edges and the permittivity, and pydefect 0.10.1 for the correction"}, "notes": ["Charges from +2 to −2 were calculated, in a supercell of 60 atoms whose images lie 12.0 Å apart. There, at one mean-value k-point, away from Γ, VASP relaxed 15 defect structures with PBEsol, and then, with r²SCAN+rVV10, the best at each charge that the defect held. A relaxation stops, often at its first step in the second functional, once it is predicted to gain under 4 meV more in the first or 8 meV in the second, and that gain is counted. One that runs out of steps may have up to 50 meV left. The size correction (after Kumagai and Oba) uses a static permittivity of 12.7 to 16.7 by axis.", "An electron that might trap itself beside it wasn't sought. Only the nearest neighbours are listed, so longer bonds may be left out.", "The remaining notes are on the crystal's structure and ground state.", "The gap in r²SCAN+rVV10 is typically 20 to 30% too narrow, by our tests."], "caution": "Some of these results are doubtful; see the notes after them.", "structure": {"cell": {"a": 8.282, "c": 21.805}, "sites": [["Sr", "3a", 0, 0, 0], ["Ca", "6c", 0, 0, 0.333], ["Ca", "18f", 0.0006, 0.335, 0.7816], ["As", "18f", 0.0008, 0.3375, 0.9224]], "relaxed_in": "r²SCAN+rVV10", "starting_structure": "a calculated one from the Alexandria database"}, "values": {"stable_charges": null, "transition_levels": null, "formation_energy_with_fermi_level_at_valence_band_top_eV": null, "formation_energy_with_fermi_level_in_mid_gap_eV": null}, "ground_state": {"method": "r²SCAN+rVV10", "program": "our DFT code", "energy_above_hull_meV_per_atom": 20, "magnetic_order": "none"}, "notes_on_the_results": {"notes": ["The band edges are HSE06's, by our DFT code, 2.0 eV apart. Aligned by the mean electrostatic potential, HSE06's valence-band top lies 0.16 eV below r²SCAN+rVV10's, and its conduction-band bottom 0.19 eV above r²SCAN+rVV10's, whose gap is 1.69 eV with the supercell's settings. Unless it is said below, a deep level stays put while those edges move, so its depth changes by that edge's shift.", "The defect's levels aren't settled, since at a charge of +2 the whole cell rearranged. Started from the same rearrangement, the perfect supercell gains nothing that matters in PBEsol, so the rearrangement is the defect's own, and reaches too far for this cell.", "The study goes on without counting those runs of the defect, so none of the numbers below is settled. That leaves no calculated state at a charge of +2, though one there may be stable. It may lie far lower, so any formation energy below may be far too high, and any charge beyond those that were calculated is a guess. The states that are counted give no level in the gap.", "At a charge of 0, it has 6 As at 3.22 Å and 6 Ca at 3.69 Å, where Sr had 6 As at 3.27 Å and 6 Ca at 3.72 Å.", "Formation energy, not settled: 0.05 eV with the Fermi level in mid-gap (0.05 eV at the valence-band top and 0.05 eV at the conduction-band bottom), under the conditions of growth that favour the defect most, with chemical potentials, counted from the elements at 0 K, of −0.46 eV for Ca and −0.55 eV for Sr, in equilibrium with solid Ca₃As₂ from our own calculations and solid SrCa₂As₂ (structure by analogy). These energies put the crystal 20 meV per atom above its competing phases of other formulas, which is within the functional's error, so it is taken as level with them, which narrows the chemical potentials' range or fixes them.", "At a charge of +2 at least one starting structure didn't settle, or rearranged the whole cell, and is left out.", "These further numbers aren't settled. A state at a charge of +2 isn't counted, since the whole cell rearranged. If it is counted, then by r²SCAN+rVV10's own states, at +2 and 0, the uncounted state at a charge of +2 misses being stable by 0.99 eV."], "on_the_method": {"known_error": "This sort of defect wasn't checked systematically, but donors' levels deeper than 0.1 eV were 0.4 eV from measured ones on average, and anion vacancies' 0.6 eV; formation energies were 0.5 eV off for Schottky and Frenkel pairs, nearly all in halides, and a like calculation of neutral oxygen vacancies was 0.8 eV off."}}, "run_times": {"this_property": ["Our DFT code, r²SCAN single point, 2 runs (15 atoms): 11 s (3×3×3 k-mesh) and 18 s (98 k-points) on 4 vCPUs (AMD EPYC).", "Our DFT code, r²SCAN single point with band energies, 2 runs (15 atoms, 3×3×3 k-mesh): 10 s (bands at 31 k-points) and 11 s (bands at 44 k-points) on 16 vCPUs (AMD EPYC).", "Our DFT code, r²SCAN single point with band energies (15 atoms, 3×3×3 k-mesh, bands at 7 k-points): 15 s on 4 vCPUs (AMD EPYC).", "Our DFT code, HSE06 single point with band energies (15 atoms, 3×3×3 k-mesh, bands at 4 k-points): 1.8 min on 16 vCPUs (AMD EPYC).", "Our DFT code, r²SCAN single point with band energies (15 atoms, 4×4×4 k-mesh, bands at 4 k-points): 9 s on 4 vCPUs (AMD EPYC).", "Our DFT code, r²SCAN DFPT Γ-point phonons, permittivity and Born charges with their ground state (15 atoms, 50 k-points, further k-points of its own for the field's response): 70 s on 16 vCPUs (Intel Xeon).", "pydefect, finite-size charge corrections, 13 runs: 2 to 4 s each on 4 vCPUs (AMD EPYC), summing to 32 s.", "Its runs, timed or not, include those on the perfect crystal, and any on an element, but not those behind its hull of competing phases."]}}